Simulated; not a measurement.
{"formula": "Cs2LiAgSe2", "space_group": "Ibam", "property": "electric field gradients and quadrupole couplings", "method": {"name": "r²SCAN+rVV10", "program": "dft", "known_error": "In our tests on 74 crystals, 83 quadrupole couplings of various elements lay typically 10% from the measured ones, and within 25% four times in five, though small ones can be far off."}, "notes": ["The gradients are for atoms at rest. Vzz is the tensor's principal value of largest size. A coupling is the size of eQVzz/h, for the isotope's tabulated quadrupole moment Q (Stone, IAEA, INDC(NDS)-0833, 2021).", "The remaining notes are on the crystal's structure and ground state.", "r²SCAN+rVV10 puts Cu's and Ag's filled d levels too high, so such a compound's gap is typically 0.6 to 1.1 eV too narrow, and can close."], "caution": "Some of these results are doubtful; see the notes after them.", "values": {"sites": {"Cs": {"Vzz_1e21_V_per_m2": 0.91, "asymmetry": 0.81, "isotope": "133Cs", "quadrupole_coupling_size_MHz": 0.075, "highest_NQR_line_MHz": 0.015}, "Li": {"Vzz_1e21_V_per_m2": 0.057, "asymmetry": 0.49, "Vzz_axis": "along b", "isotope": "7Li", "quadrupole_coupling_size_MHz": 0.055, "highest_NQR_line_MHz": 0.029}, "Ag": {"Vzz_1e21_V_per_m2": 4.23, "asymmetry": 0.34}, "Se": {"Vzz_1e21_V_per_m2": 8.41, "asymmetry": 0.84}}}, "structure": {"cell": {"a": 6.593, "b": 16.086, "c": 6.569}, "sites": [["Cs", "8j", 0.2385, 0.3268, 0], ["Li", "4a", 0, 0, 0.25], ["Ag", "4b", 0.5, 0, 0.25], ["Se", "8j", 0.2363, 0.0885, 0]], "relaxed_in": "r²SCAN+rVV10", "starting_structure": "a calculated one from the Alexandria database"}, "ground_state": {"method": "r²SCAN+rVV10", "program": "dft", "energy_above_hull_meV_per_atom": 3, "magnetic_order": "none"}, "notes_on_the_results": {"notes": ["Where the asymmetry is near 1, Vzz's sign and axis say little."]}, "run_times": {"this_property": ["r²SCAN+rVV10 single point with electric field gradients (12 atoms, 120 k-points): 37 s on 4 vCPUs (Intel Xeon)."]}}